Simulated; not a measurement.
{"series": "A surface atom takes a neighbour's end group (the surface: Si(100)-(2×1), with one X on each dimer atom; the site: 1; the atom's end groups: X₃; the atom's bonds to the solid: 1; the earlier steps: 2 × X₂; the atom's replaced neighbours: 2 Ge; the group that moves: X)", "what_changes": "the halogen X", "about": "These values are gathered from the members' own records, and the series may have further members that aren't given here. A pair of members is compared in the methods that have both. The methods disagree on it if two put it in opposite orders, each by more than any stated margin, and it's otherwise too close to tell if one is within that margin. Signs are counted likewise. A percentage is null where the mean size is within the margin. Agreement between methods doesn't show that they're right.", "quantities": [{"quantity": "the barrier from the lowest earlier minimum on the surface to the saddle, in eV", "methods_and_checks": [{"for": ["F"], "about": "Plane-wave PAW DFT on slabs in the DFT code, with no zero-point terms. A learned potential proposed the structures, r²SCAN+rVV10 converged them, and any other method is a single point on those. Against seven measured activation energies of eliminations from silanes, halodisilanes and germanes in the gas, r²SCAN+rVV10 with zero-point terms was off by 0.18 eV on average (8%), and missed our mark on the changes between like reactions (0.28 eV off, or about 100% of their mean size). On those molecules ωB97M-V (7%) and CCSD(T) (5%) met our marks. Taking SiF₂, SiCl₂, GeCl₂ or GeBr₂ out of a whole dimer on a perfect (100) terrace needed about twice the energy that their measured desorption temperatures imply (2.1 eV or 93% more, for an assumed prefactor of 10¹⁴ per second), which missed our mark, so a real face probably loses them by another route. RPBE has no dispersion term, so can put a state that dispersion binds, as it does a large adsorbed molecule, far too high. The methods' agreement is therefore also counted without it. A value “on a cluster” is a hybrid's on the slab, corrected to the named method on a cluster that is cut from it, and so isn't independent of that hybrid's."}, {"for": ["Cl"], "about": "Plane-wave PAW DFT on slabs in the DFT code, with no zero-point terms. A learned potential proposed the structures, r²SCAN+rVV10 converged them, and any other method is a single point on those. Against seven measured activation energies of eliminations from silanes, halodisilanes and germanes in the gas, r²SCAN+rVV10 with zero-point terms was off by 0.18 eV on average (8%), and missed our mark on the changes between like reactions (0.28 eV off, or about 100% of their mean size). On those molecules ωB97M-V (7%) and CCSD(T) (5%) met our marks. Taking SiF₂, SiCl₂, GeCl₂ or GeBr₂ out of a whole dimer on a perfect (100) terrace needed about twice the energy that their measured desorption temperatures imply (2.1 eV or 93% more, for an assumed prefactor of 10¹⁴ per second), which missed our mark, so a real face probably loses them by another route. RPBE has no dispersion term, so can put a state that dispersion binds, as it does a large adsorbed molecule, far too high. The methods' agreement is therefore also counted without it."}], "members": [{"member": "F", "note": "Earlier steps left its group in a pit, and the value includes the relief of any strain there.", "r²SCAN+rVV10": 0.61, "HSE06-D3(BJ)": 0.62, "rev-vdW-DF2": 0.53, "RPBE": 0.42, "ωB97M-V on a cluster": 0.65}, {"member": "Cl", "note": "Its own record lists a doubt. Earlier steps left its group in a pit, and the value includes the relief of any strain there. Its layer is crowded, and the value includes that strain or its relief.", "r²SCAN+rVV10": 0.39, "HSE06-D3(BJ)": 0.46, "rev-vdW-DF2": 0.28, "RPBE": 0.03}], "agreement": {"margin": 0.03, "all methods but RPBE and ωB97M-V on a cluster": {"on_each_member's_sign": {"agree": 2, "disagree": 0}, "on_each_pair's_order": {"agree": 1, "disagree": 0}}, "all methods": {"on_each_member's_sign": {"agree": 1, "disagree": 0, "too_close_to_tell": 1}, "on_each_pair's_order": {"agree": 1, "disagree": 0}}, "HSE06-D3(BJ) against r²SCAN+rVV10": {"on_each_member's_sign": {"agree": 2, "disagree": 0}, "on_each_pair's_order": {"agree": 1, "disagree": 0}, "mean_difference": 0.04, "mean_absolute_difference_as_percent_of_the_mean_size": 8.0, "mean_absolute_difference_in_changes_between_members_as_percent_of_their_mean_size": 27.3}, "rev-vdW-DF2 against r²SCAN+rVV10": {"on_each_member's_sign": {"agree": 2, "disagree": 0}, "on_each_pair's_order": {"agree": 1, "disagree": 0}, "mean_difference": -0.095, "mean_absolute_difference_as_percent_of_the_mean_size": 19.0, "mean_absolute_difference_in_changes_between_members_as_percent_of_their_mean_size": 13.6}, "RPBE against r²SCAN+rVV10": {"on_each_member's_sign": {"agree": 1, "disagree": 0, "too_close_to_tell": 1}, "on_each_pair's_order": {"agree": 1, "disagree": 0}, "mean_difference": -0.275, "mean_absolute_difference_as_percent_of_the_mean_size": 55.0, "mean_absolute_difference_in_changes_between_members_as_percent_of_their_mean_size": 77.3}}}, {"quantity": "the largest rise on the whole way from the reactants to the products, any desorption included, in eV", "methods_and_checks": [{"for": ["F"], "about": "Plane-wave PAW DFT on slabs in the DFT code, with no zero-point terms. A learned potential proposed the structures, r²SCAN+rVV10 converged them, and any other method is a single point on those. Against seven measured activation energies of eliminations from silanes, halodisilanes and germanes in the gas, r²SCAN+rVV10 with zero-point terms was off by 0.18 eV on average (8%), and missed our mark on the changes between like reactions (0.28 eV off, or about 100% of their mean size). On those molecules ωB97M-V (7%) and CCSD(T) (5%) met our marks. Taking SiF₂, SiCl₂, GeCl₂ or GeBr₂ out of a whole dimer on a perfect (100) terrace needed about twice the energy that their measured desorption temperatures imply (2.1 eV or 93% more, for an assumed prefactor of 10¹⁴ per second), which missed our mark, so a real face probably loses them by another route. RPBE has no dispersion term, so can put a state that dispersion binds, as it does a large adsorbed molecule, far too high. The methods' agreement is therefore also counted without it. A value “on a cluster” is a hybrid's on the slab, corrected to the named method on a cluster that is cut from it, and so isn't independent of that hybrid's."}, {"for": ["Cl"], "about": "Plane-wave PAW DFT on slabs in the DFT code, with no zero-point terms. A learned potential proposed the structures, r²SCAN+rVV10 converged them, and any other method is a single point on those. Against seven measured activation energies of eliminations from silanes, halodisilanes and germanes in the gas, r²SCAN+rVV10 with zero-point terms was off by 0.18 eV on average (8%), and missed our mark on the changes between like reactions (0.28 eV off, or about 100% of their mean size). On those molecules ωB97M-V (7%) and CCSD(T) (5%) met our marks. Taking SiF₂, SiCl₂, GeCl₂ or GeBr₂ out of a whole dimer on a perfect (100) terrace needed about twice the energy that their measured desorption temperatures imply (2.1 eV or 93% more, for an assumed prefactor of 10¹⁴ per second), which missed our mark, so a real face probably loses them by another route. RPBE has no dispersion term, so can put a state that dispersion binds, as it does a large adsorbed molecule, far too high. The methods' agreement is therefore also counted without it."}], "members": [{"member": "F", "note": "Earlier steps left its group in a pit, and the value includes the relief of any strain there.", "r²SCAN+rVV10": 0.61, "HSE06-D3(BJ)": 0.62, "rev-vdW-DF2": 0.53, "RPBE": 0.42, "ωB97M-V on a cluster": 0.65}, {"member": "Cl", "note": "Its own record lists a doubt. Earlier steps left its group in a pit, and the value includes the relief of any strain there. Its layer is crowded, and the value includes that strain or its relief.", "r²SCAN+rVV10": 0.39, "HSE06-D3(BJ)": 0.46, "rev-vdW-DF2": 0.28, "RPBE": 0.03}], "agreement": {"margin": 0.03, "all methods but RPBE and ωB97M-V on a cluster": {"on_each_member's_sign": {"agree": 2, "disagree": 0}, "on_each_pair's_order": {"agree": 1, "disagree": 0}}, "all methods": {"on_each_member's_sign": {"agree": 1, "disagree": 0, "too_close_to_tell": 1}, "on_each_pair's_order": {"agree": 1, "disagree": 0}}, "HSE06-D3(BJ) against r²SCAN+rVV10": {"on_each_member's_sign": {"agree": 2, "disagree": 0}, "on_each_pair's_order": {"agree": 1, "disagree": 0}, "mean_difference": 0.04, "mean_absolute_difference_as_percent_of_the_mean_size": 8.0, "mean_absolute_difference_in_changes_between_members_as_percent_of_their_mean_size": 27.3}, "rev-vdW-DF2 against r²SCAN+rVV10": {"on_each_member's_sign": {"agree": 2, "disagree": 0}, "on_each_pair's_order": {"agree": 1, "disagree": 0}, "mean_difference": -0.095, "mean_absolute_difference_as_percent_of_the_mean_size": 19.0, "mean_absolute_difference_in_changes_between_members_as_percent_of_their_mean_size": 13.6}, "RPBE against r²SCAN+rVV10": {"on_each_member's_sign": {"agree": 1, "disagree": 0, "too_close_to_tell": 1}, "on_each_pair's_order": {"agree": 1, "disagree": 0}, "mean_difference": -0.275, "mean_absolute_difference_as_percent_of_the_mean_size": 55.0, "mean_absolute_difference_in_changes_between_members_as_percent_of_their_mean_size": 77.3}}}, {"quantity": "the reaction energy, in eV", "methods_and_checks": [{"for": ["F"], "about": "Plane-wave PAW DFT on slabs in the DFT code, with no zero-point terms. A learned potential proposed the structures, r²SCAN+rVV10 converged them, and any other method is a single point on those. Against seven measured activation energies of eliminations from silanes, halodisilanes and germanes in the gas, r²SCAN+rVV10 with zero-point terms was off by 0.18 eV on average (8%), and missed our mark on the changes between like reactions (0.28 eV off, or about 100% of their mean size). On those molecules ωB97M-V (7%) and CCSD(T) (5%) met our marks. Taking SiF₂, SiCl₂, GeCl₂ or GeBr₂ out of a whole dimer on a perfect (100) terrace needed about twice the energy that their measured desorption temperatures imply (2.1 eV or 93% more, for an assumed prefactor of 10¹⁴ per second), which missed our mark, so a real face probably loses them by another route. RPBE has no dispersion term, so can put a state that dispersion binds, as it does a large adsorbed molecule, far too high. The methods' agreement is therefore also counted without it. A value “on a cluster” is a hybrid's on the slab, corrected to the named method on a cluster that is cut from it, and so isn't independent of that hybrid's."}, {"for": ["Cl"], "about": "Plane-wave PAW DFT on slabs in the DFT code, with no zero-point terms. A learned potential proposed the structures, r²SCAN+rVV10 converged them, and any other method is a single point on those. Against seven measured activation energies of eliminations from silanes, halodisilanes and germanes in the gas, r²SCAN+rVV10 with zero-point terms was off by 0.18 eV on average (8%), and missed our mark on the changes between like reactions (0.28 eV off, or about 100% of their mean size). On those molecules ωB97M-V (7%) and CCSD(T) (5%) met our marks. Taking SiF₂, SiCl₂, GeCl₂ or GeBr₂ out of a whole dimer on a perfect (100) terrace needed about twice the energy that their measured desorption temperatures imply (2.1 eV or 93% more, for an assumed prefactor of 10¹⁴ per second), which missed our mark, so a real face probably loses them by another route. RPBE has no dispersion term, so can put a state that dispersion binds, as it does a large adsorbed molecule, far too high. The methods' agreement is therefore also counted without it."}], "members": [{"member": "F", "note": "Earlier steps left its group in a pit, and the value includes the relief of any strain there.", "r²SCAN+rVV10": -0.09, "HSE06-D3(BJ)": -0.2, "rev-vdW-DF2": -0.44, "RPBE": -1.47, "ωB97M-V on a cluster": 0.08}, {"member": "Cl", "note": "Its own record lists a doubt. Earlier steps left its group in a pit, and the value includes the relief of any strain there. Its layer is crowded, and the value includes that strain or its relief. It's to the lowest product found, which is at another bond or site than the path. The path's own is -0.81 eV in r²SCAN+rVV10.", "r²SCAN+rVV10": -1.52, "HSE06-D3(BJ)": -1.21, "rev-vdW-DF2": -1.57, "RPBE": -3.87}], "agreement": {"margin": 0.03, "all methods but RPBE and ωB97M-V on a cluster": {"on_each_member's_sign": {"agree": 2, "disagree": 0}, "on_each_pair's_order": {"agree": 1, "disagree": 0}}, "all methods": {"on_each_member's_sign": {"agree": 1, "disagree": 1}, "on_each_pair's_order": {"agree": 1, "disagree": 0}}, "HSE06-D3(BJ) against r²SCAN+rVV10": {"on_each_member's_sign": {"agree": 2, "disagree": 0}, "on_each_pair's_order": {"agree": 1, "disagree": 0}, "mean_difference": 0.1, "mean_absolute_difference_as_percent_of_the_mean_size": 26.1, "mean_absolute_difference_in_changes_between_members_as_percent_of_their_mean_size": 29.4}, "rev-vdW-DF2 against r²SCAN+rVV10": {"on_each_member's_sign": {"agree": 2, "disagree": 0}, "on_each_pair's_order": {"agree": 1, "disagree": 0}, "mean_difference": -0.2, "mean_absolute_difference_as_percent_of_the_mean_size": 24.8, "mean_absolute_difference_in_changes_between_members_as_percent_of_their_mean_size": 21.0}, "RPBE against r²SCAN+rVV10": {"on_each_member's_sign": {"agree": 2, "disagree": 0}, "on_each_pair's_order": {"agree": 1, "disagree": 0}, "mean_difference": -1.86, "mean_absolute_difference_as_percent_of_the_mean_size": 231.7, "mean_absolute_difference_in_changes_between_members_as_percent_of_their_mean_size": 67.8}}}]}